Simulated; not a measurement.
{"formula": "WMo2Fe", "space_group": "Cmmm", "property": "plasma frequency and Fermi velocity", "method": {"name": "r²SCAN", "program": "The DFT code and BoltzTraP2 26.3.1", "known_error": "In our tests on 28 metals, its plasma frequencies missed the measured ones by 13% in the median and were mostly too high, most of all in the magnets Fe and FeSn, at 1.7 and 2.6 times the measured."}, "notes": ["BoltzTraP2 interpolated the bands from 2116 irreducible k-points. The sums over the Fermi surface are at 300 K, without spin–orbit coupling. The plasma frequency is Drude's, unscreened. All electrons are taken to have one mean free path λ, which isn't calculated. Correlations that make electrons heavier are left out.", "These are the figures of the magnetic order that is given, and can change much with that order.", "The remaining notes are on the crystal's structure and ground state.", "r²SCAN puts the magnetic metals Cr, Fe and Co too low in energy beside many of their compounds, so one that has been made can seem unstable, most of all where that element is among its competing phases.", "r²SCAN can give a metal moments that are too large, or that the real one lacks, and can choose the wrong order."], "values": {"plasma_frequency_eV": 5.88, "rms_fermi_velocity_1e5_m_per_s": 6.21, "resistivity_times_mean_free_path_1e-16_ohm_m2": 9.63, "lowest_plasma_frequency_eV": 3.09, "highest_plasma_frequency_eV": 7.07, "resistivity_times_mean_free_path_along_best_axis_1e-16_ohm_m2": 7.09, "resistivity_times_mean_free_path_along_worst_axis_1e-16_ohm_m2": 29.1}, "structure": {"cell": {"a": 3.152, "b": 4.341, "c": 8.679}, "sites": [["W", "2a", 0, 0, 0], ["Mo", "4l", 0, 0.5, 0.2597], ["Fe", "2d", 0, 0, 0.5]], "relaxed_in": "r²SCAN", "starting_structure": "a calculated one from the Alexandria database"}, "ground_state": {"method": "r²SCAN", "program": "dft", "energy_above_hull_meV_per_atom": 91, "magnetic_order": "antiferromagnetic"}, "notes_on_the_results": {"notes": ["The plasma frequency is 7.07 eV along b, 6.66 along a and 3.09 along c, with a root mean square of 5.88. On their own k-mesh, these sums have 0.51 states per eV and atom at the Fermi level.", "The resistivity times λ is 7.09 × 10⁻¹⁶ Ω m² along b, 7.35 along a and 29.1 along c, with a harmonic mean of 9.63."]}, "run_times": {"this_property": ["r²SCAN single point with band energies, 11 runs (8 atoms, 972 k-points, spin-polarised): from 18 s to 38 s (both of those: bands at 529 k-points) on 16 vCPUs (AMD EPYC), summing to 4.3 min.", "BoltzTraP2, band interpolation and Boltzmann transport, 4 runs (8 atoms): from 21 s (24 bands, 162 irreducible k-points) to 44 s (28 bands, 2,116 irreducible k-points) on 4 vCPUs (Intel Xeon), summing to 2.0 min.", "Together these used 77 vCPU-minutes."]}}